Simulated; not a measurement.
{"formula": "MnGe(SO4)3", "space_group": "R3c", "property": "piezoelectric response", "method": {"name": "r²SCAN+U (U = 1.7 eV on Mn), from the Berry phases and stresses of strained cells, the Born charges and the vibrations at Γ, at 0 K, with those charges from Berry phases, and with the electronic permittivity in HSE06, in its magnetic order", "program": "dft", "known_error": "In our tests of r²SCAN on three crystals like wurtzite, d₃₃ was 2 to 20% from the measured one, and a soft crystal's coefficients, or those whose electrons' and atoms' parts largely cancel, can be much further off; none of those tests was on a magnet."}, "notes": ["Perturbation theory here doesn't take r²SCAN with spin, so the electronic permittivity, on which k² and g rest in part, is HSE06's. In our tests HSE06's electronic permittivity was 5% below the measured one in MnO, and 7 to 25% below PBEsol+U's in four oxides.", "The coefficients are the independent ones of one domain, in Voigt's notation, with x along a and y in the plane of a and b. e is for a held strain, and d for a free crystal. Both change sign in the inverted crystal.", "The remaining notes are on the crystal's structure and ground state.", "In our tests on oxides of divalent Mn or Ni, the gap in r²SCAN with a U was mostly too narrow, by up to 1.8 eV.", "r²SCAN+U can choose the wrong magnetic order, or give one to a crystal that really has none."], "values": {"largest_longitudinal_e_C_per_m2": 0.16, "largest_longitudinal_d_pC_per_N": 3.9, "largest_shear_d_pC_per_N": 6.6, "size_of_hydrostatic_d_pC_per_N": null, "largest_longitudinal_g_mV_m_per_N": 67.9, "largest_thickness_coupling_k2_percent": 0.5, "largest_shear_thickness_coupling_k2_percent": 1.6, "largest_clamped_film_e31f_C_per_m2": 0.26, "largest_harvesting_figure_GPa": 1.2, "e_C_per_m2": {"e15": -0.12, "e22": 0.1, "e31": -0.01, "e33": 0.16}, "d_pC_per_N": {"d15": -3.9, "d22": 2.7, "d31": -2.1, "d33": 3.0}, "elastic_constants_GPa": {"C11": 90.7, "C12": 28.5, "C13": 80.2, "C33": 166, "C44": 55.1, "C14": -17.5}}, "structure": {"cell": {"a": 8.067, "c": 23.255}, "sites": [["Mn", "6a", 0, 0, 0.0098], ["Ge", "6a", 0, 0, 0.2081], ["S", "18b", 0.0663, 0.3634, 0.2811], ["O", "18b", 0.0547, 0.2596, 0.9682], ["O", "18b", 0.0674, 0.2236, 0.5722], ["O", "18b", 0.1068, 0.2137, 0.2575], ["O", "18b", 0.2281, 0.1023, 0.6646]], "relaxed_in": "r²SCAN+U (U = 1.7 eV on Mn)", "starting_structure": "a guess, made by putting other elements into another crystal's structure, and relaxing or resizing it with learned potentials"}, "ground_state": {"method": "r²SCAN+U", "program": "dft", "energy_above_hull_meV_per_atom": 0, "magnetic_order": "antiferromagnetic"}, "notes_on_the_results": {"notes": ["The longitudinal e is largest in size along c, at +0.16 C/m². Of that, −0.16 comes from the electrons with the atoms held, and +0.32 from the atoms' shifts, to which the vibration at 935 cm⁻¹ (60% O and 39% S, by kinetic energy) gives +0.34.", "A plate's most nearly longitudinal thickness vibration has a coupling k² of up to 0.5%, with the plate's normal along (x, y, z) = (0.00, −0.97, 0.25). Along it, the static permittivity with the cell held is 6.4, and the stiffness against stretching is 87 GPa. A shear thickness vibration's k² is up to 1.6%, with the normal along a. Its motion is along (x, y, z) = (0.00, 0.89, 0.46), with an e of 0.14 C/m² in size and a stiffness at zero field of 21.9 GPa. The static permittivity along that normal is 6.3.", "In a film that its substrate holds in the plane, the transverse coefficient e₃₁,f, which is the charge on its faces for a stretch in the plane, is up to 0.26 C/m² in size, with the film's normal along (x, y, z) = (0.58, 0.67, 0.46). With that normal, e₃₁,f is +0.26 C/m² for a stretch along (x, y, z) = (−0.05, −0.54, 0.84), against +0.09 for one across that. Of the +0.26, −0.17 comes from the electrons with the atoms held, and +0.43 from the atoms' shifts. The harvesting figure e₃₁,f²/ε is up to 1.2 GPa, with the normal along (x, y, z) = (0.58, 0.67, 0.46), where the film's relative permittivity is 6.5.", "In size, the largest longitudinal d is 3.9 pC/N, along (x, y, z) = (0.00, −0.94, 0.35). The largest voltage coefficient g of a plate with electrodes on its faces, which is d over the free crystal's permittivity, both along its normal, is 67.9 mV m/N, along (x, y, z) = (0.00, −0.94, 0.34). The largest shear coefficient of any cut is 6.6 pC/N in size, with the field along a, and the shear in a plane that contains the field. The hydrostatic coefficient is too unsure to count as a result, since a small error in the forces would change it by more than a quarter. The least principal strain coefficient for a field along the polar axis is too unsure to count as a result, since a small error in the forces would change it by more than a quarter. The smaller entries of d are as uncertain, though the largest is firm.", "Those oversensitive figures came out as follows: the hydrostatic coefficient 1.3 pC/N and the least principal strain coefficient −2.1 pC/N.", "For comparison, the crystal was relaxed again and calculated wholly in PBEsol, with a U of 3.9 eV on Mn. Its volume there is 1.1% larger. Its gap on the k-mesh is then 2.23 eV. That gives a largest longitudinal e of 0.17 C/m² and d of 4.2 pC/N. That relaxation, and any run in PBEsol with phonons or Berry phases, count in this record's times, but not in its values."]}, "run_times": {"this_property": ["r²SCAN+U finite-difference Γ-point phonons with their ground state (34 atoms, 50 k-points, spin-polarised): 36 min on 16 vCPUs (Intel Xeon).", "r²SCAN+U single point with Berry-phase polarisation, 40 runs (34 atoms, spin-polarised): from 15 s (3×3×3 k-mesh) to 89 s (4×4×4 k-mesh) on 16 vCPUs, summing to 33 min.", "HSE06 single point (34 atoms, 16 k-points, spin-polarised): 62 s on 16 vCPUs (Intel Xeon).", "HSE06 DFPT permittivity and Born charges with their ground state (34 atoms, 16 k-points, further k-points of its own for the field's response, spin-polarised): 6.6 min on 32 vCPUs (AMD EPYC).", "PBEsol+U single point (34 atoms, 25 k-points, spin-polarised): 42 s on 4 vCPUs (Intel Xeon).", "PBEsol+U single point (34 atoms, 108 k-points, spin-polarised): 38 s on 16 vCPUs (Intel Xeon).", "PBEsol+U relaxation (34 atoms, 25 k-points, spin-polarised, 6 steps): 18 s on 16 vCPUs (Intel Xeon).", "PBEsol+U single point with band energies, 2 runs (34 atoms, 108 k-points, spin-polarised): 43 s (bands at 10 k-points) and 59 s (bands at 44 k-points) on 16 vCPUs (Intel Xeon).", "PBEsol+U DFPT Γ-point phonons, permittivity and Born charges with their ground state (34 atoms, 50 k-points, further k-points of its own for the field's response, spin-polarised): 6.8 min on 16 vCPUs (Intel Xeon).", "PBEsol+U single point with Berry-phase polarisation (34 atoms, 3×3×3 k-mesh, spin-polarised): 32 s on 4 vCPUs (Intel Xeon).", "PBEsol+U single point with Berry-phase polarisation, 4 runs (34 atoms, 3×3×3 k-mesh, spin-polarised): 18 to 30 s each on 16 vCPUs (Intel Xeon), summing to 95 s.", "Together these used 25 vCPU-hours."]}}